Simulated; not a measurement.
{"formula": "NbV2Mn3", "space_group": "P4/mmm", "property": "electric field gradients and quadrupole couplings", "method": {"name": "r²SCAN", "program": "dft", "known_error": "In our tests on 74 crystals, none a known magnet or with a U, 83 quadrupole couplings lay typically 10% from the measured ones, but small ones can be far off, and in four salts with nearly degenerate d orbitals Fe's Mössbauer splittings were mostly 1.6 to 3 times too large."}, "notes": ["The gradients are for atoms at rest. Vzz is the tensor's principal value of largest size. A coupling is the size of eQVzz/h, for the isotope's tabulated quadrupole moment Q (Stone, IAEA, INDC(NDS)-0833, 2021). A site's number counts its element's sites in the structure's order.", "The gradients are those of the magnetic state, whose order, uneven filling of the orbitals or slight distortion can give a site a gradient or an asymmetry that the structure's symmetry forbids. Where it makes a site's atoms differ, the largest is given. An NQR line leaves out the hyperfine field of that order, which would split it.", "The remaining notes are on the crystal's structure and ground state.", "r²SCAN can give a metal moments that are too large, or that the real one lacks, and can choose the wrong order.", "r²SCAN's large moments on V made several metals' volumes over 5% too large in our tests."], "caution": "Some of these results are doubtful; see the notes after them.", "structure": {"cell": {"a": 2.952, "c": 9.713}, "sites": [["Nb", "1a", 0, 0, 0], ["V", "2g", 0, 0, 0.3439], ["Mn", "1d", 0.5, 0.5, 0.5], ["Mn", "2h", 0.5, 0.5, 0.1953]], "relaxed_in": "r²SCAN", "starting_structure": "a calculated one from the Alexandria database"}, "values": {"sites": {"Nb": {"Vzz_1e21_V_per_m2": -3.16, "asymmetry": 0.0, "Vzz_axis": "along c", "isotope": "93Nb", "quadrupole_coupling_size_MHz": 24.4, "highest_NQR_line_MHz": 4.07}, "V": {"Vzz_1e21_V_per_m2": 0.98, "asymmetry": 0.0, "isotope": "51V", "quadrupole_coupling_size_MHz": 1.24, "highest_NQR_line_MHz": 0.265}, "Mn1": {"Vzz_1e21_V_per_m2": -0.52, "asymmetry": 0.0, "isotope": "55Mn", "quadrupole_coupling_size_MHz": 4.19, "highest_NQR_line_MHz": 1.26}, "Mn2": {"Vzz_1e21_V_per_m2": -1.83, "asymmetry": 0.0, "isotope": "55Mn", "quadrupole_coupling_size_MHz": 14.6, "highest_NQR_line_MHz": 4.38}}}, "ground_state": {"method": "r²SCAN", "program": "dft", "energy_above_hull_meV_per_atom": 14, "magnetic_order": "antiferromagnetic"}, "notes_on_the_results": {"notes": ["By Löwdin's projections, Nb's d orbitals hold 4.53 electrons, and dxy + dx²−y² − (dxz + dyz)/2 − dz² is −0.07, with z along the axis of Vzz. These counts move charge from anions to cations, so they compare only between sites with like neighbours, and to about 0.03 electron. A positive imbalance makes Vzz more positive, but uneven p orbitals, which aren't counted, often outweigh it.", "At V, Mn1 and Mn2, a coarser mesh of k-points may change the gradient by up to a quarter, or by 0.04 × 10²¹ V/m² where it is small."]}, "run_times": {"this_property": ["r²SCAN single point with electric field gradients, 2 runs (12 atoms, spin-polarised): 23 s (576 k-points) and 29 s (1,156 k-points) on 16 vCPUs (AMD EPYC).", "r²SCAN single point (12 atoms, 576 k-points, spin-polarised): 30 s on 16 vCPUs (AMD EPYC).", "Together these used 22 vCPU-minutes."]}}